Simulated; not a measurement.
{"formula": "Hf4NbPd3", "space_group": "P4/mmm", "property": "electric field gradients and quadrupole couplings", "method": {"name": "r²SCAN", "program": "our DFT code", "known_error": "In our tests on 74 crystals, 83 quadrupole couplings of various elements lay typically 10% from the measured ones, and within 25% four times in five, though small ones can be far off."}, "notes": ["The gradients are for atoms at rest. Vzz is the tensor's principal value of largest size. A coupling is the size of eQVzz/h, for the isotope's tabulated quadrupole moment Q (Stone, IAEA, INDC(NDS)-0833, 2021). A site's number counts its element's sites in the structure's order.", "Spin–orbit coupling is left out, which can move the gradients at and beside Hf. In our tests it moved some heavy elements' by next to nothing, and Bi's in Bi₂Se₃ by over half."], "caution": "Some of these results are doubtful; see the notes after them.", "structure": {"cell": {"a": 3.281, "c": 13.77}, "sites": [["Hf", "2g", 0, 0, 0.1296], ["Hf", "2g", 0, 0, 0.3775], ["Nb", "1c", 0.5, 0.5, 0], ["Pd", "1d", 0.5, 0.5, 0.5], ["Pd", "2h", 0.5, 0.5, 0.2547]], "relaxed_in": "r²SCAN", "starting_structure": "a calculated one from the Alexandria database"}, "values": {"sites": {"Hf1": {"Vzz_1e21_V_per_m2": 3.49, "asymmetry": 0.0, "isotope": "177Hf", "quadrupole_coupling_size_MHz": 284, "highest_NQR_line_MHz": 60.9}, "Hf2": {"Vzz_1e21_V_per_m2": 1.73, "asymmetry": 0.0, "isotope": "177Hf", "quadrupole_coupling_size_MHz": 141, "highest_NQR_line_MHz": 30.1}, "Nb": {"Vzz_1e21_V_per_m2": 10.5, "asymmetry": 0.0, "Vzz_axis": "along c", "isotope": "93Nb", "quadrupole_coupling_size_MHz": 81.3, "highest_NQR_line_MHz": 13.5}, "Pd1": {"Vzz_1e21_V_per_m2": 0.76, "asymmetry": 0.0, "isotope": "105Pd", "quadrupole_coupling_size_MHz": 12.1, "highest_NQR_line_MHz": 3.63}, "Pd2": {"Vzz_1e21_V_per_m2": -5.48, "asymmetry": 0.0, "isotope": "105Pd", "quadrupole_coupling_size_MHz": 87.4, "highest_NQR_line_MHz": 26.2}}}, "ground_state": {"method": "r²SCAN", "program": "our DFT code", "energy_above_hull_meV_per_atom": 82, "magnetic_order": "none"}, "notes_on_the_results": {"notes": ["By Löwdin's projections, Nb's d orbitals hold 4.47 electrons, and dxy + dx²−y² − (dxz + dyz)/2 − dz² is −0.08, with z along the axis of Vzz. These counts move charge from anions to cations, so they compare only between sites with like neighbours, and to about 0.03 electron. A positive imbalance makes Vzz more positive, but uneven p orbitals, which aren't counted, often outweigh it.", "The gradient at Pd1 and Pd2 is what is left of large parts that cancel. In our repeats of gradients over 0.3 × 10²¹ V/m² that passed our other checks, our DFT code's and VASP's sizes differed by over a quarter at 3 of 36 sites of Pd and 12 of 55 of Pt.", "At Hf1, Hf2, Pd1 and Pd2, a coarser mesh of k-points may change the gradient by up to a quarter, or by 0.04 × 10²¹ V/m² where it is small."]}, "run_times": {"this_property": ["Our DFT code, r²SCAN single point with electric field gradients (8 atoms, 2,592 k-points): 17 s on 16 vCPUs (AMD EPYC).", "Our DFT code, r²SCAN single point with electric field gradients (8 atoms, 1,200 k-points): 57 s on 4 vCPUs (Intel Xeon).", "Our DFT code, r²SCAN single point (8 atoms, 576 k-points): 39 s on 4 vCPUs (Intel Xeon).", "Together these used 11 vCPU-minutes."]}}